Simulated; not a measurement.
{"formula": "KAgMnCl4", "space_group": "P2_1/m", "property": "band gap", "method": {"name": "HSE06, without phonons or spin–orbit coupling", "program": "dft"}, "notes": ["Excitations within a partly filled d shell can absorb light far below this gap.", "The remaining notes are on the crystal's structure and ground state.", "r²SCAN+U+rVV10 can choose the wrong magnetic order, or give one to a crystal that really has none."], "values": {"band_gap_eV": 4.46, "gap_type": "direct", "valence_top_at": "Γ", "conduction_bottom_at": "Γ", "least_direct_gap_eV": 4.46, "sizes_of_the_largest_moments_within_atomic_spheres_μB": {"Mn": 4.31}}, "structure": {"cell": {"a": 6.368, "b": 6.907, "c": 8.39, "beta": 104.48}, "sites": [["K", "2e", 0.2274, 0.25, 0.0503], ["Ag", "2e", 0.1937, 0.25, 0.54], ["Mn", "2e", 0.7607, 0.25, 0.6669], ["Cl", "2e", 0.5145, 0.25, 0.4075], ["Cl", "2e", 0.6199, 0.25, 0.8984], ["Cl", "4f", 0.0287, -0.002, 0.7212]], "relaxed_in": "r²SCAN+U+rVV10 (U = 1.7 eV on Mn)", "starting_structure": "a calculated one from the Alexandria database"}, "ground_state": {"method": "r²SCAN+U+rVV10", "program": "dft", "energy_above_hull_meV_per_atom": 81, "band_gap_eV": 3.54, "magnetic_order": "antiferromagnetic"}, "notes_on_the_results": {"on_the_method": {"known_error": "We have no test on such salts of divalent manganese, and in our tests on ten ionic halides without moments, to which it gave 4 to 6 eV, HSE06 was 1.1 to 2.6 eV narrower than the measured band gap."}}, "run_times": {"this_property": ["HSE06 single point with band energies (14 atoms, 18 k-points, bands at 6 k-points, spin-polarised): 26 s on 16 vCPUs (AMD EPYC)."]}}